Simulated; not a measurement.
{"formula": "RbOsOBr4", "space_group": "C2/m", "property": "Bader charges", "method": {"name": "r²SCAN+rVV10, with Bader's analysis of the density", "program": "our DFT code", "known_error": "In our tests on over 100 crystals, our DFT code's and VASP's mean charges of an element differed by 0.01 e in the median, and by about 0.3 e at most, in perchlorates, where our DFT code's match a calculation with all the electrons."}, "notes": ["Sites are numbered by element in the order of the structure's list, and are given only where an element's atoms differ by 0.05 e or more.", "A Bader charge is not an oxidation state: in a salt it's usually smaller, and in an alloy it also counts how the atoms share the space.", "Our own script averages the atoms' charges, and gives any maximum of the density on a bond between two like atoms of a non-metal or metalloid to those atoms.", "The values leave out spin–orbit coupling.", "The remaining notes are on the crystal's structure and ground state.", "Without a U, the gap in r²SCAN+rVV10 of a compound with moments on an open d shell can be several times too narrow.", "r²SCAN+rVV10 can choose the wrong magnetic order, or give one to a crystal that really has none."], "caution": "Some of these results are doubtful; see the notes after them.", "structure": {"cell": {"a": 12.967, "b": 3.764, "c": 7.9, "beta": 108.75}, "sites": [["Rb", "2a", 0, 0, 0], ["Os", "2d", 0, 0.5, 0.5], ["O", "2c", 0, 0, 0.5], ["Br", "4i", 0.3507, 0, 0.2031], ["Br", "4i", 0.3588, 0, 0.6507]], "relaxed_in": "r²SCAN+rVV10", "starting_structure": "a calculated one from the Open Quantum Materials Database"}, "values": {"mean_charges_e": null}, "ground_state": {"method": "r²SCAN+rVV10", "program": "our DFT code", "energy_above_hull_meV_per_atom": 30, "magnetic_order": "antiferromagnetic"}, "notes_on_the_results": {"notes": ["A run for this analysis departs from the ground state's: a moment differs by 0.88 μB. So one of the two isn't converged, or they are in different states. For that reason its figures, which follow, don't count as the crystal's values.", "Bader charges, in e, as each element's mean: Rb +0.83, Os +1.62, O −0.89 and Br −0.39.", "Where an element's atoms differ, their charges by site are: Br1 −0.42 and Br2 −0.36.", "The atoms' regions have mean volumes, in Å³, of: Rb 25.5, Os 13.8, O 12.5 and Br 32.7.", "The remaining notes are on the crystal's structure and ground state.", "The ground state leaves out spin–orbit coupling, which is strong on Os, and can change or remove the moments, and with them the order and any gap.", "A further run with spin–orbit coupling ended with markedly other moments than the ground state's, which may or may not be the coupling's doing."]}, "run_times": {"this_property": ["Our DFT code, r²SCAN+rVV10 single point with Bader charges, 2 runs (14 atoms, 120 k-points, spin-polarised): 3.2 to 6.3 min each on 16 vCPUs (Intel Xeon)."]}}